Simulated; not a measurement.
{"formula": "MgV2O6", "space_group": "C2/m", "property": "an error bar on a formation energy", "method": {"name": "BEEF-vdW's ensemble, starting from the crystal as relaxed in r²SCAN", "program": "VASP 6.6.1", "settings": {"compare": "elements"}, "run_in": "BEEF-vdW", "as_run": ["Energies in BEEF-vdW, by VASP. Each spread is one standard deviation over its ensemble of functionals, with the structures and densities held.", "The crystal was relaxed again in BEEF-vdW, without spin, as its ground state had no moments, and its volume grew by 27.0%."], "by_quantity": ["formation energy: BEEF-vdW, with its ensemble's spread"], "in_general": "The crystal, its elements and competing phases are relaxed in BEEF-vdW, which has an ensemble of variants (Wellendorff et al., 2012). All variants are GGAs with the same dispersion, so their spread misses shared errors. Of our 124 nonmagnetic compounds, 65% had a measured enthalpy within one spread. BEEF-vdW's formation enthalpies averaged 0.18 eV per atom too shallow for insulators, 0.12 for carbides, nitrides and borides, and about right for intermetallics. VASP gives the energies, their parts, forces and stresses, and ASE makes the ensemble's members from the parts. Our own scripts step the structures to their minima, take differences between phases, and work out the members' spread and shares."}, "notes": ["Energies in BEEF-vdW, by VASP. Each spread is one standard deviation over its ensemble of functionals, with the structures and densities held.", "It wasn't set against any competing phase."], "caution": "Some of these results are doubtful; see the notes after them.", "values": {"formation_energy_in_BEEF-vdW_in_eV_per_atom": "-2.5 (relaxed again to a c axis 25% longer than its ground state's)", "spread_of_the_formation_energy_over_BEEF-vdW's_ensemble_in_eV_per_atom": "0.241 (relaxed again to a c axis 25% longer than its ground state's)"}, "structure": {"cell": {"a": 9.327, "b": 3.439, "c": 6.784, "beta": 111.58}, "sites": [["Mg", "2a", 0, 0, 0], ["V", "4i", 0.1952, 0, 0.6596], ["O", "4i", 0.0416, 0, 0.7267], ["O", "4i", 0.3085, 0, 0.4364], ["O", "4i", 0.3488, 0, 0.8853]], "relaxed_in": "r²SCAN", "starting_structure": "a measured one from the Crystallography Open Database"}, "notes_on_the_results": {"notes": ["The crystal was relaxed again in BEEF-vdW, without spin, as its ground state had no moments, and its volume grew by 27.0%.", "Formation energy: −2.500 eV per atom, with a spread of 0.241, from hcp Mg (space group P6_3/mmc), bcc V (space group Im-3m) and O₂ molecules.", "In BEEF-vdW the crystal relaxed again to a c axis 25% longer than its ground state's. So a difference from a value for the ground state's structure may be partly the structure's."], "on_the_method": {"uncertainty_of_the_calculation": {"formation energy": "0.24 eV per atom"}}}, "run_times": {"this_calculation": ["VASP, BEEF-vdW single point (9 atoms, 60 k-points, light settings): 35 s on 16 vCPUs (AMD EPYC).", "The learned potential PET-OMat, finite-difference Hessian to precondition DFT's relaxation, 3 runs (9 atoms): 7 to 9 s each on 4 vCPUs (AMD EPYC), summing to 24 s.", "VASP, BEEF-vdW relaxation, 3 runs (9 atoms): from 1.9 min (36 k-points, 3 steps) to 12 min (60 k-points, 19 steps) on 16 vCPUs (AMD EPYC), summing to 18 min.", "VASP, BEEF-vdW single point with its error ensemble, 4 runs: from 22 s (1 atom, 20×20×20 k-mesh) to 4.4 min (2 atoms, 1 k-point, spin-polarised) on 16 vCPUs, summing to 7.1 min.", "Together these used 6.8 vCPU-hours."]}}